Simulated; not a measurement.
{"formula": "V12Fe3Ni", "space_group": "Pmmm", "property": "magnetic moments under pressure", "method": {"name": "r²SCAN, from cells of slightly less and more volume with the shape and atoms relaxed, at 0 K", "program": "dft", "known_error": "In our tests of r²SCAN on three strongly magnetic metals, the net moment's fall with pressure was within 12% of the measured one in two of them, but three times too small in YFe₂, and in 29 crystals whose d ln m/d ln V was 1 or more, another meta-GGA found no magnetic order in half, and typically differed by a factor of two in the rest."}, "notes": ["The remaining notes are on the crystal's structure and ground state.", "r²SCAN puts the magnetic metals Cr, Fe and Co too low in energy beside many of their compounds, so one that has been made can seem unstable, most of all where that element is among its competing phases.", "r²SCAN can give a metal moments that are too large, or that the real one lacks, and can choose the wrong order."], "caution": "The crystal's structure or ground state is in some doubt; see the notes after the results.", "values": {"log_moment_slope_with_log_volume": 8.51, "hydrostatic_bulk_modulus_GPa": 175}, "structure": {"cell": {"a": 4.64, "b": 4.642, "c": 9.276}, "sites": [["V", "2m", 0, 0.2499, 0], ["V", "2n", 0, 0.2475, 0.5], ["V", "2s", 0.5, 0, 0.1259], ["V", "2s", 0.5, 0, 0.3748], ["V", "4x", 0.2491, 0.5, 0.2487], ["Fe", "1f", 0.5, 0.5, 0], ["Fe", "2q", 0, 0, 0.2514], ["Ni", "1h", 0.5, 0.5, 0.5]], "relaxed_in": "r²SCAN", "starting_structure": "a guess, made by putting other elements into another crystal's structure, and relaxing or resizing it with learned potentials"}, "ground_state": {"method": "r²SCAN", "program": "dft", "energy_above_hull_meV_per_atom": 5, "magnetic_order": "ferrimagnetic", "kind_of_order_is_decided_in_this_method": false}, "notes_on_the_results": {"notes": ["With 2% less and more volume (steps of 0.02 in ln V), and the shape and atoms relaxed, in the same magnetic order, the pressure changes by +3.63 and −3.35 GPa, which is a bulk modulus of 175 GPa. Each 1% of volume changes a by 0.33%, b by 0.34% and c by 0.33%.", "The integral of the spin density's size, which is 0.54 μB per atom, changes by −18.70% when squeezed and by +15.36% when stretched, so d ln m/d ln V is 8.51. The net moment changes by −0.052 and +0.030 μB per formula unit.", "The remaining notes are on the crystal's structure and ground state.", "The magnetic order is undecided, since the lowest states are too close to rank with confidence."]}, "run_times": {"this_property": ["r²SCAN relaxation in a fixed cell, 6 runs (16 atoms, 448 k-points, spin-polarised): from 43 s (3 steps) to 2.3 min (4 steps) on 16 vCPUs, summing to 9.8 min."]}}